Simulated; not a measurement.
{"formula": "Ta3Nb", "space_group": "P4/mmm", "property": "relaxed structure and formation energy", "method": {"name": "r²SCAN", "program": "dft", "known_error": "On alloys and other crystals with few anions or none in our tests, it missed measured formation enthalpies by 0.05 eV per atom and volumes by 1.5% on average. Its competing phases and elements may have used any of our builds. Put on one zero, their energies agreed within 0.13 meV per atom in nine of ten, but about one magnetic run in fifty ended in another state."}, "notes": ["A learned potential took the relaxation's first steps, and DFT finished it. No distortion of lower symmetry was looked for, except any that an order of spins or orbitals brings, so the crystal may be unstable against one.", "The values with spin–orbit coupling rest on a further run, with no atom moved. All the others leave it out.", "The hull is built from a list of measured and predicted phases of these elements, in the same method. Most of those were relaxed by a learned potential and then loosely by DFT, which in a few left the potential's cell as it was.", "In our tests the cohesive energies of 22 transition metals missed by 0.4 eV per atom on average, and a compound carries its elements' errors in proportion.", "The states at the Fermi level are averaged over about 0.1 eV.", "A label such as Ta1 counts that element's sites, in the structure's order.", "The formation energy is relative to bcc Ta and bcc Nb."], "values": {"formation_energy_eV_per_atom": 0.002, "energy_above_hull_meV_per_atom": 9, "cohesive_energy_eV_per_atom": 7.57, "band_gap_eV": 0.0, "states_at_fermi_level_per_eV_per_atom": 1.31, "unenhanced_sommerfeld_coefficient_mJ_per_K2_per_mol_of_atoms": 3.09, "density_g_per_cm3": 14.62, "volume_Å3_per_atom": 18.05, "magnetic_order": "none", "formation_energy_with_spin_orbit_eV_per_atom": 0.0, "band_gap_with_spin_orbit_eV": 0.0, "states_at_fermi_level_with_spin_orbit_per_eV_per_atom": 1.31, "dimensions_of_bonding": 3, "is_polar": false, "nearest_neighbours_Å": {"Ta–Nb": 2.86, "Ta–Ta": 2.86}, "neighbours": {"Ta1": "10 Ta (8 at 2.86 and 2 at 3.30 Å) and 4 Nb at 3.31 Å", "Ta2": "10 Ta (4 at 2.86, 2 at 3.30 and 4 at 3.31 Å) and 4 Nb at 2.86 Å", "Nb": "12 Ta (8 at 2.86 and 4 at 3.31 Å) and 2 Nb at 3.30 Å"}, "lowest_mixture_of_other_formulas": [{"formula": "Ta", "space_group": "P-42_1m", "share_of_atoms": 0.583, "formation_energy_eV_per_atom": -0.01, "lies_below_the_elements_reference": true, "structure_is_from": "the Materials Project"}, {"formula": "Ta2Nb3", "space_group": "C2/m", "share_of_atoms": 0.417, "formation_energy_eV_per_atom": -0.005, "structure_is_by_analogy": true}], "energy_above_that_mixture_meV_per_atom": 9}, "structure": {"cell": {"a": 4.674, "c": 3.304}, "sites": [["Ta", "1a", 0, 0, 0], ["Ta", "2e", 0, 0.5, 0.5], ["Nb", "1c", 0.5, 0.5, 0]], "relaxed_in": "r²SCAN", "before_relaxation": {"source": "a calculated one from the Alexandria database", "space_group": "P4/mmm", "cell": {"a": 4.685, "c": 3.323}, "sites": [["Ta", "1a", 0, 0, 0], ["Ta", "2e", 0, 0.5, 0.5], ["Nb", "1c", 0.5, 0.5, 0]]}}, "notes_on_the_results": {"notes": ["Another structure of this formula, one from OQMD in space group Fm-3m, lies 1 meV per atom above the crystal, which counts as a tie, and has nearly the same volume.", "No lower state came from starting with parallel or opposed spins."]}, "run_times": {"relaxation_and_ground_state": ["The learned potential PET-MAD, first guess at the structure, which DFT may not use (4 atoms): 12 s on 4 vCPUs (AMD EPYC).", "r²SCAN single point, 16 runs: from 4 s (4 atoms, 175 k-points, spin-polarised) to 24 s (8 atoms, 216 k-points, spin-polarised, light settings) on 4 vCPUs, summing to 2.6 min.", "r²SCAN relaxation (4 atoms, 504 k-points, 5 steps): 12 s on 4 vCPUs (Intel Xeon Platinum 8375C).", "r²SCAN relaxation (4 atoms, 2,744 k-points, 6 steps): 7 s on 16 vCPUs (AMD EPYC).", "r²SCAN single point with band energies (4 atoms, 588 k-points, bands at 284 k-points): 13 s on 4 vCPUs (Intel Xeon Platinum 8488C).", "r²SCAN single point with density of states (4 atoms, 1,728 k-points): 8 s on 4 vCPUs (Intel Xeon 6975P-C).", "r²SCAN+SOC single point with density of states (4 atoms, 1,728 k-points): 12 s on 16 vCPUs (AMD EPYC).", "Together these used 18 vCPU-minutes."]}}